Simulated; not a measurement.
{"material": "amorphous Ga₂O₃", "defect": "Cl in place of O", "method": "These results are calculated by density functional theory, in the hybrid HSE06 unless a key names another functional. The film is modelled by 6 periodic cells, with no surface, which were chosen from 8 for a low energy and a wide gap. First the learned potential PET-MAD-S 1.6 quenched them from the melt at about 50 K/ps, with springs to keep hot anions from pairing. r²SCAN then aged each by keeping whichever of over 100 local disturbances lowered it, and r²SCAN+rVV10 relaxed it to zero stress. Plain r²SCAN then relaxed its atoms once more. Each site is a random O atom of a cell. The film only relaxes about the defect, and isn't melted or annealed with it, so an impurity that was there during growth may be bonded otherwise. Our plane-wave PAW DFT code relaxed each charge at fixed volume and spin, first in r²SCAN (500 eV) from distorted starts and from the neighbouring charges' structures, and then in HSE06 (450 eV) from the best of those, at the k-point (¼, ¼, ¼), with Γ too for the band edges. Spin–orbit coupling and zero-point motion are left out. Charged cells have Kumagai and Oba's correction, and vertical levels that of Gake et al., both in our own code, with the film's dielectric constants from perturbation theory in r²SCAN, at Γ in one to three of its cells.", "known_error": "In our tests, mostly on vacancies, H and main-group guests in oxides and nitrides, a site's thermodynamic level in HSE06 moved by 0.05 eV in VASP at the same structures (root mean square), by 0.2 in a cell four times as large, and by 0.2 with 60% more starts, which moved a mean of six sites by 0.1. Most hardly moved, and a few by 1 eV or more. Those starts moved HSE06's vertical levels by 0.4 eV, and formation energies in both HSE06 and r²SCAN by 0.2, apart from two sites in Si₃N₄. Where we compared them, HSE06's gaps of such cells lay from about 1.5 eV under measured ones (SiO₂ and AlN) to about 1 over (Nb₂O₅), so whether a level near an edge is in a real film's gap isn't settled.", "check_against_measurements": "In HSE06, eleven vertical levels in amorphous oxides were 0.9 eV from measured absorption, photoemission and detrapping energies (root mean square), which misses our bar of 0.6, though an absorption also has the attraction that these leave out. The error in a change was 1.2 eV, against 2.1 for predicting none. HSE06's thermodynamic levels in two silicate glasses failed against redox potentials in melts: under 80% of pairs were in order, and changes were worse than predicting none. A melt compensates each charge and these cells don't, and the errors follow the defect's charge, by about 1 eV for each unit.", "definitions": "A level is the Fermi level at which two relaxed charges are equal in energy, whatever barrier lies between them. A vertical level keeps the atoms of its first charge, and has no attraction between electron and hole. Each method's edges are its own highest filled and lowest empty levels of the same cell with nothing added. They can be tail states, and they and the film's own traps can lie on the miscoordinated atoms that a fast quench leaves. U is the level at which a charge gains an electron less that at which it loses one. It is given only at sites where every carrier is on or beside the defect, so its mean needn't be the difference of the mean levels. A carrier counts as spread if under about half of it lies in a sphere of 15 atoms' volume. So small a cell can't hold a shallow, hydrogen-like state. A state with no unpaired electron is spin-restricted. Each method has its own state of each charge, which is the lowest that it found, except that one with a spread carrier has to be 0.7 eV lower to count, and one with a carrier trapped elsewhere 0.5 eV. Charges that weren't tried can be lower, as the film itself can trap further carriers. A bond is any contact within 0.45 Å of the covalent radii's sum that no third atom bridges at over 80°. Formation energies have the Fermi level at the method's own valence edge, and exchange atoms with Cl₂ molecules and O₂ molecules. They leave out what the glass itself gained, where undoing the defect shows a gain. An atom's spin or share is that in its Voronoi cell.", "charges_tried": ["+1", "0", "−1"], "site": "6 of 6", "place_angstrom": [4.56, 8.86, 6.66], "bonds_of_the_O_that_was_there_in_r2scan": "Ga at 1.84, Ga at 1.85, Ga at 1.91 Å", "the_host_cells_atoms_by_number_of_bonds_in_r2scan": {"Ga": {"4": 22, "5": 18, "6": 2}, "O": {"2": 3, "3": 56, "4": 4}}, "structure_before_relaxing_made_from_the_r2scan_host": {"lattice_angstrom": [[10.767, -0.296, 0.068], [-0.297, 10.896, -0.041], [0.068, -0.041, 10.843]], "positions_angstrom": {"Ga1": [1.14, 9.29, 4.59], "Ga2": [8.13, 7.17, 9.25], "Ga3": [4.79, 4.86, 0.23], "Ga4": [2.76, 0.01, 2.78], "Ga5": [1.93, 0.48, 8.75], "Ga6": [10.46, 2.01, 8.88], "Ga7": [9.62, 10.47, 2.36], "Ga8": [2.63, 6.65, 9.75], "Ga9": [4.43, 1.13, 6.6], "Ga10": [5.37, 4.27, 3.19], "Ga11": [-0.05, 8.77, 7.74], "Ga12": [5.37, 4.88, 6.39], "Ga13": [1.69, 6.55, 6.71], "Ga14": [8.33, 4.07, 7.97], "Ga15": [5.57, 1.28, 2.25], "Ga16": [6.08, 7.31, 3.98], "Ga17": [6.95, 11.04, 4.67], "Ga18": [4.02, 10.32, 0.0], "Ga19": [9.45, 6.31, 5.85], "Ga20": [8.25, 4.19, 0.0], "Ga21": [6.28, 8.05, 6.69], "Ga22": [5.65, 3.15, 8.64], "Ga23": [2.65, 7.14, 3.75], "Ga24": [8.39, 2.48, 2.87], "Ga25": [3.41, 2.12, 11.18], "Ga26": [9.33, 2.96, 5.45], "Ga27": [10.01, 5.32, 2.82], "Ga28": [4.48, 9.49, 4.92], "Ga29": [5.53, 7.92, 10.11], "Ga30": [7.33, 6.42, 1.52], "Ga31": [8.85, 9.33, 5.57], "Ga32": [0.51, 1.8, 3.92], "Ga33": [7.67, 0.89, 7.79], "Ga34": [1.18, 8.7, 1.13], "Ga35": [2.63, 3.78, 7.97], "Ga36": [0.85, 4.3, 10.81], "Ga37": [6.8, 9.46, 1.71], "Ga38": [7.45, 1.35, 10.71], "Ga39": [3.2, 9.1, 7.88], "Ga40": [9.34, 10.01, 10.29], "Ga41": [2.76, 3.79, 5.13], "Ga42": [2.18, 4.18, 2.38], "O43": [0.66, 10.89, 3.37], "O44": [6.39, 8.95, 4.95], "O45": [4.17, 9.08, 9.45], "O46": [4.62, 4.16, 4.86], "O47": [1.85, 3.05, 0.83], "O48": [8.11, 0.2, 9.44], "O49": [8.92, 5.49, 1.32], "O50": [6.5, -0.11, 2.95], "O51": [2.04, 2.83, 3.69], "O52": [9.03, 2.27, 7.66], "O53": [2.38, 5.37, 3.85], "O54": [0.07, 2.28, 5.57], "O55": [6.5, 7.65, 8.47], "O56": [3.31, 2.58, 6.48], "O57": [-0.04, 7.01, 7.15], "O58": [5.67, 0.92, 0.41], "O59": [4.03, 4.42, 1.88], "O60": [1.33, 8.23, 2.96], "O61": [5.92, 6.48, 5.75], "O62": [3.74, 1.43, 2.11], "O63": [6.7, 3.9, 7.17], "O64": [8.67, 10.06, 3.92], "O65": [8.17, 10.5, 0.97], "O66": [7.73, 10.59, 6.42], "O67": [5.39, 0.42, 5.21], "O68": [0.04, 0.58, 9.38], "O69": [8.01, 1.86, 4.66], "O70": [8.22, 2.55, 1.02], "O71": [10.43, 9.47, 0.98], "O72": [10.1, 3.4, 10.07], "O73": [6.35, 2.79, 2.83], "O74": [1.39, 9.46, 8.58], "O75": [2.65, 9.86, 1.26], "O76": [4.5, 3.23, 10.19], "O77": [6.45, 5.7, 3.11], "O78": [9.35, 8.56, 9.07], "O79": [8.32, 7.74, 6.36], "O80": [4.35, 6.46, 10.46], "O81": [1.32, 7.36, -0.02], "O82": [1.92, 4.76, 6.51], "O83": [9.19, 4.58, 6.39], "O84": [7.26, 7.95, 2.61], "O85": [0.71, 5.12, 1.68], "O86": [3.22, 0.03, 7.41], "O87": [2.82, 10.2, 4.4], "O88": [4.4, 4.49, 7.96], "O89": [2.01, 4.9, 9.48], "O90": [1.53, 2.37, 8.52], "O91": [10.02, 1.42, 2.63], "O92": [5.3, 9.14, 0.75], "O93": [4.32, 7.93, 3.7], "O94": [5.84, 1.42, 7.87], "O95": [7.25, 7.6, 0.01], "O96": [9.37, 3.82, 3.69], "O97": [3.19, 0.66, 10.14], "O98": [7.31, 2.98, 9.57], "O99": [10.65, 9.31, 6.05], "O100": [2.78, 7.21, 8.01], "O101": [6.56, 5.01, 0.49], "O102": [8.53, 5.39, 9.23], "O103": [2.04, 7.79, 5.41], "O104": [9.96, 6.56, 4.15], "Cl105": [4.56, 8.86, 6.66]}}, "gap_in_hse06_ev": 3.7, "gap_in_r2scan_ev": 2.48, "levels": [{"charges": "+1/0", "above_valence_edge_in_hse06_ev": null, "below_conduction_edge_in_hse06_ev": null, "notes_on_hse06": ["Here there is no value, as a carrier is spread over the cell at charge 0."]}, {"charges": "0/−1", "above_valence_edge_in_hse06_ev": null, "below_conduction_edge_in_hse06_ev": null, "notes_on_hse06": ["Here there is no value, as a carrier is spread over the cell at charge 0 and −1."]}], "states_in_hse06": [{"charge": "+1", "unpaired_electrons": 0, "lowest_of_the_charges_tried_at_fermi_levels": "throughout the gap", "formation_energy_in_hse06_ev": 0.08, "formation_energy_in_r2scan_ev": 0.9, "correction_included_in_hse06_ev": 0.25, "bonds_of_the_added_Cl": "Ga at 2.22, Ga at 2.36, Ga at 2.37 Å", "unpaired_electrons_tried_in_either_method": [0], "starts": {"HSE06": 1, "r²SCAN": 6}, "largest_force_ev_per_angstrom": 0.03, "relaxed_positions_of_atoms_that_moved_over_0.15_angstrom": {"Ga21": [6.64, 7.94, 6.64], "Ga28": [4.67, 9.61, 4.45], "Ga31": [8.99, 9.45, 5.57], "Ga39": [2.94, 9.16, 8.12], "O50": [6.24, -0.31, 3.06], "O61": [6.18, 6.38, 5.73], "O74": [1.22, 9.56, 8.71], "O79": [8.51, 7.82, 6.35], "O87": [2.91, 10.21, 4.27], "O100": [2.56, 7.28, 8.13], "Cl105": [4.36, 8.52, 6.53]}}, {"charge": "0", "unpaired_electrons": 1, "carriers": "some spread over the cell", "bonds_of_the_added_Cl": "Ga at 2.22, Ga at 2.36, Ga at 2.38 Å", "atoms_with_most_spin": [{"atom": "Ga1", "spin": 0.03, "from_the_added_atom_angstrom": 3.8, "bonds": "O at 1.91, O at 1.92, O at 1.94, O at 1.96, O at 2.07 Å"}], "unpaired_electrons_tried_in_either_method": [1], "starts": {"HSE06": 3, "r²SCAN": 10}, "largest_force_ev_per_angstrom": 0.022, "relaxed_positions_of_atoms_that_moved_over_0.15_angstrom": {"Ga21": [6.64, 7.95, 6.63], "Ga28": [4.67, 9.62, 4.43], "Ga31": [9.01, 9.47, 5.59], "Ga39": [2.94, 9.16, 8.12], "O50": [6.23, -0.31, 3.06], "O61": [6.18, 6.38, 5.73], "O74": [1.23, 9.55, 8.74], "O79": [8.51, 7.82, 6.35], "O87": [2.91, 10.2, 4.26], "O100": [2.57, 7.27, 8.13], "Cl105": [4.36, 8.53, 6.52]}}, {"charge": "−1", "unpaired_electrons": 0, "carriers": "some spread over the cell", "bonds_of_the_added_Cl": "Ga at 2.22, Ga at 2.37, Ga at 2.39 Å", "other_minima": [{"uncorrected_energy_over_this_in_hse06_ev": 0.59, "unpaired_electrons": 2}], "unpaired_electrons_tried_in_either_method": [0, 2], "starts": {"HSE06": 2, "r²SCAN": 17}, "largest_force_ev_per_angstrom": 0.02, "relaxed_positions_of_atoms_that_moved_over_0.15_angstrom": {"Ga21": [6.65, 7.96, 6.63], "Ga28": [4.67, 9.62, 4.41], "Ga31": [9.04, 9.48, 5.61], "Ga39": [2.95, 9.16, 8.12], "O50": [6.23, -0.32, 3.06], "O61": [6.19, 6.39, 5.73], "O74": [1.24, 9.54, 8.77], "O79": [8.52, 7.83, 6.34], "O87": [2.91, 10.2, 4.25], "O93": [4.4, 7.86, 3.59], "O99": [10.8, 9.37, 6.11], "O100": [2.58, 7.27, 8.13], "Cl105": [4.36, 8.54, 6.52]}}]}